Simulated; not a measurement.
{"formula": "Hf2AgAu3", "space_group": "P4mm", "property": "electric field gradients and quadrupole couplings", "method": {"name": "r²SCAN", "program": "dft", "known_error": "These runs use the DFT code's usual PAW data, as the ground state did."}, "notes": ["The gradients are for atoms at rest. Vzz is the tensor's principal value of largest size. A coupling is the size of eQVzz/h, for the isotope's tabulated quadrupole moment Q (Stone, IAEA, INDC(NDS)-0833, 2021). A site's number counts its element's sites in the structure's order.", "Spin–orbit coupling is left out, which can move the gradients at and beside Hf and Au. In our tests it moved some heavy elements' by next to nothing, and Bi's in Bi₂Se₃ by over half.", "The gradients are those of the magnetic state, whose order, uneven filling of the orbitals or slight distortion can give a site a gradient or an asymmetry that the structure's symmetry forbids. Where it makes a site's atoms differ, the largest is given. An NQR line leaves out the hyperfine field of that order, which would split it."], "caution": "Some of these results are doubtful; see the notes after them.", "structure": {"cell": {"a": 3.545, "c": 8.769}, "sites": [["Hf", "1a", 0, 0, 0], ["Hf", "1b", 0.5, 0.5, 0.4937], ["Ag", "1a", 0, 0, 0.6693], ["Au", "1a", 0, 0, 0.3336], ["Au", "1b", 0.5, 0.5, 0.1642], ["Au", "1b", 0.5, 0.5, 0.8272]], "relaxed_in": "r²SCAN", "starting_structure": "a calculated one from the Open Quantum Materials Database"}, "values": {"sites": {"Hf1": {"Vzz_1e21_V_per_m2": 0.92, "asymmetry": 0.0, "isotope": "177Hf", "quadrupole_coupling_size_MHz": 74.7, "highest_NQR_line_MHz": 16.0}, "Hf2": {"Vzz_1e21_V_per_m2": -0.63, "asymmetry": 0.0, "isotope": "177Hf", "quadrupole_coupling_size_MHz": 51.4, "highest_NQR_line_MHz": 11.0}, "Ag": {"Vzz_1e21_V_per_m2": 0.75, "asymmetry": 0.0}, "Au1": {"Vzz_1e21_V_per_m2": -8.32, "asymmetry": 0.0, "Vzz_axis": "along c (along its bonds to Ag and Hf)", "isotope": "197Au", "quadrupole_coupling_size_MHz": 110, "highest_NQR_line_MHz": 55.0}, "Au2": {"Vzz_1e21_V_per_m2": -5.36, "asymmetry": 0.0, "Vzz_axis": "along c (along its bonds to Au and Hf)", "isotope": "197Au", "quadrupole_coupling_size_MHz": 70.9, "highest_NQR_line_MHz": 35.5}, "Au3": {"Vzz_1e21_V_per_m2": -2.02, "asymmetry": 0.0, "Vzz_axis": "along c (along its bonds to Au and Hf)", "isotope": "197Au", "quadrupole_coupling_size_MHz": 26.8, "highest_NQR_line_MHz": 13.4}}}, "ground_state": {"method": "r²SCAN", "program": "dft", "energy_above_hull_meV_per_atom": 42, "magnetic_order": "antiferromagnetic", "kind_of_order_is_decided_in_this_method": false}, "notes_on_the_results": {"notes": ["At Au3, a coarser mesh of k-points changes the gradient by 8%.", "By Löwdin's projections in the DFT code, Au1's d orbitals hold 9.54 electrons, and dxy + dx²−y² − (dxz + dyz)/2 − dz² is +0.05, with z along the axis of Vzz; Au2's d orbitals hold 9.54 electrons, and dxy + dx²−y² − (dxz + dyz)/2 − dz² is +0.05, with z along the axis of Vzz; Au3's d orbitals hold 9.57 electrons, and dxy + dx²−y² − (dxz + dyz)/2 − dz² is +0.06, with z along the axis of Vzz. These counts move charge from anions to cations, so they compare only between sites with like neighbours, and to about 0.03 electron. A positive imbalance makes Vzz more positive, but uneven p orbitals, which aren't counted, often outweigh it.", "The gradient at Au1, Au2 and Au3 is less sure than the known error says. Those of linear gold(I) were 11 to 38% too small, and those of square-planar gold(III) up to 1.9 mm/s off, most of all where the measured one is near zero.", "At Hf1, Hf2 and Ag, a coarser mesh of k-points may change the gradient by up to a quarter, or by 0.04 × 10²¹ V/m² where it is small.", "The remaining notes are on the crystal's structure and ground state.", "The magnetic order is undecided, since the lowest states are too close to rank with confidence. DFT often gives a metal weak moments that the real one lacks, so this one's may not be real."]}, "run_times": {"this_property": ["r²SCAN single point with electric field gradients (12 atoms, 900 k-points, spin-polarised): 1.9 min on 16 vCPUs (Intel Xeon).", "r²SCAN single point with electric field gradients on a coarser k-mesh as a check (12 atoms, 392 k-points, spin-polarised): 3.7 min on 4 vCPUs (Intel Xeon).", "r²SCAN single point (12 atoms, 392 k-points, spin-polarised): 64 s on 16 vCPUs (AMD EPYC).", "Together these used 62 vCPU-minutes."]}}